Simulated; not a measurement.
{"formula": "Ba2LaWO6", "space_group": "P2_1/c", "property": "magnetic ground state among collinear orders", "method": {"name": "r²SCAN+U (U = 3 eV on W)", "program": "dft", "known_error": "On oxides and halides with a U in our tests, it told rightly whether a magnet has a net moment or is an antiferromagnet in 158 of 184, missed measured ordered moments by 0.3 μB on average, and gave an order to 10 of 11 that really have none. Its competing phases and elements may have used one too. Put on one zero, their energies agreed within 0.13 meV per atom in nine of ten, but about one magnetic run in fifty ended in another state."}, "notes": ["The moments are spins alone, and a site's is that within a sphere whose radius is about 0.4 of its atom's shortest bond. That holds only a third to three quarters of a 4d or 5d ion's spin.", "The values with spin–orbit coupling rest on a further run, with no atom moved and the spins started along c. All the others leave it out.", "The gap in r²SCAN+U may be too narrow, but a U on Mo or W can also open a gap in a crystal that is really a metal.", "The magnetic orders were compared without spin–orbit coupling, which is strong on W, and can change which is lowest.", "A U can give moments to a compound with one d electron that really has none, as it does the metal SrVO₃, and VO₂, whose ions really pair."], "caution": "Some of these results are doubtful; see the notes after them.", "values": {"magnetic_order": "ferromagnetic", "kind_of_order_is_decided_in_this_method": false, "net_moment_μB_per_formula_unit": 1.0, "magnetisation_T": 0.073, "site_moments_μB": {"W": 0.43}, "with_spin_orbit": {"sizes_of_spin_moments_μB": {"W": 0.42}, "net_spin_moment_μB_per_formula_unit": 0.97}, "without_it_on_the_same_k_points": {"sizes_of_spin_moments_μB": {"W": 0.43}, "net_spin_moment_μB_per_formula_unit": 1.0}, "list_of_orders": [{"order": "spins opposed in none of the W–W pairs at 6.06 Å and 3/5 at 6.11 Å", "energy_meV_per_magnetic_atom": 0.0}, {"order": "parallel spins", "energy_meV_per_magnetic_atom": 0}, {"order": "spins opposed in none of the W–W pairs at 6.06 Å and 2/5 at 6.11 Å", "energy_meV_per_magnetic_atom": 0.8}, {"order": "spins opposed in all of the W–W pairs at 6.06 Å and 2/5 at 6.11 Å", "energy_meV_per_magnetic_atom": 1.1}]}, "structure": {"cell": {"a": 6.111, "b": 6.064, "c": 10.619, "beta": 125.26}, "sites": [["Ba", "4e", 0.2509, 0.0166, 0.7491], ["La", "2a", 0, 0, 0], ["W", "2d", 0.5, 0, 0.5], ["O", "4e", 0.2131, 0.0078, 0.2703], ["O", "4e", 0.274, 0.7042, 0.0306], ["O", "4e", 0.3369, 0.2481, 0.5302]], "relaxed_in": "r²SCAN+U (U = 3 eV on W)", "starting_structure": "a calculated one from the Alexandria database"}, "ground_state": {"method": "r²SCAN+U", "program": "dft", "energy_above_hull_meV_per_atom": 32}, "notes_on_the_results": {"notes": ["By their coarse meshes of k-points, the list's energies can be several meV off.", "The lowest calculated mixture of competing phases rests on the fitted energy of W, with which that metal's compounds are usually off by 0.1 eV for each of its atoms, and seldom by over 0.3. Alloys and other metal-rich compounds of W are left out in r²SCAN+U, and one of them might lower the mixture.", "The magnetic order is undecided, since the lowest states are too close to rank with confidence. One of them has opposed spins and no net moment, and the values are for another.", "This is the lowest state found from ten collinear starts. The list's distances and energies, per W, are from rougher runs with fewer k-points, on the structure relaxed from parallel spins. With the full k-points, and relaxed only where that promised a gain, the best other state lies within 0.1 meV per W of it. The gap depends on the order: in r²SCAN+U and on the same k-points, another state, with opposed spins and no net moment, has a gap that is 0.21 eV wider. The list leaves out further states, from +1.2 up.", "The electrons with a U may settle in several states, and this is the lowest that a search found in this cell."]}}